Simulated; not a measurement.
{"formula": "RbMgPO4", "space_group": "Pna2_1", "property": "band gap under pressure", "method": {"name": "r²SCAN, from cells of slightly less and more volume with the shape and atoms relaxed, at 0 K", "program": "dft", "known_error": "In our tests of r²SCAN on nine mostly stiff crystals without moments, the gap's dE/d ln V was on average 1.0 eV from the measured one and its dE/dP 7 meV per GPa, though a soft crystal's error per GPa can be many times that."}, "notes": ["The remaining notes are on the crystal's structure and ground state.", "The gap in r²SCAN is typically 20 to 30% too narrow, by our tests."], "caution": "Some of these results are doubtful; see the notes after them.", "structure": {"cell": {"a": 8.83, "b": 9.331, "c": 5.402}, "sites": [["Rb", "4a", 0.0032, 0.2172, 0], ["Mg", "4a", 0.1858, 0.5805, 0.0164], ["P", "4a", 0.2031, 0.4156, 0.5168], ["O", "4a", 0.0299, 0.4172, 0.5106], ["O", "4a", 0.235, 0.9417, 0.7533], ["O", "4a", 0.2431, 0.77, 0.1168], ["O", "4a", 0.2383, 0.0348, 0.1903]], "relaxed_in": "r²SCAN", "starting_structure": "a calculated one from the Materials Project"}, "values": {"gap_slope_with_pressure_meV_per_GPa": 131, "gap_slope_with_log_volume_eV": -4.9, "least_direct_gap_slope_with_log_volume_eV": -4.9, "hydrostatic_bulk_modulus_GPa": 37.4}, "ground_state": {"method": "r²SCAN", "program": "dft", "energy_above_hull_meV_per_atom": 0, "band_gap_eV": 5.22, "magnetic_order": "none"}, "notes_on_the_results": {"notes": ["With 2% less and more volume (steps of 0.02 in ln V), and the shape and atoms relaxed, the pressure changes by +0.79 and −0.70 GPa, which is a bulk modulus of 37.4 GPa. Each 1% of volume changes a by 0.53%, b by 0.35% and c by 0.12%.", "The r²SCAN gap changes by +98 meV when squeezed and by −98 meV when stretched, so dE/d ln V is −4.90 eV and dE/dP is 131.3 meV per GPa.", "The gap stays direct, so the least direct gap has nearly the same slope.", "Its elastic constants didn't settle whether the structure is mechanically stable, and these results are for it with its symmetry kept."]}, "run_times": {"this_property": ["r²SCAN relaxation in a fixed cell, 8 runs (28 atoms, 90 k-points): from 15 s (2 steps) to 82 s (4 steps) on 16 vCPUs, summing to 4.5 min.", "r²SCAN single point with band energies, 3 runs (28 atoms, 24 k-points): from 10 s (bands at 46 k-points) to 30 s (bands at 52 k-points) on 16 vCPUs, summing to 50 s.", "Together these used 86 vCPU-minutes."]}}